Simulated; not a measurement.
{"formula": "Zn3(BO3)(PO4)", "space_group": "Cm", "property": "Pockels effect", "method": {"name": "r²SCAN perturbation theory for χ⁽²⁾, the Raman tensors, the Born charges and the vibrations at Γ, in a clamped cell at 0 K and at low optical frequency", "program": "The DFT code, with our own scripts for combining those by Veithen, Gonze and Ghosez's formula", "known_error": "In our tests on ten bulk crystals with gaps over 1.5 eV in r²SCAN, a main entry was typically 16% from the measured one and 0.6 to 1.3 times it, but three or four times off against films of AlN and GaN, and other entries were rougher."}, "notes": ["r is in Voigt's notation, with x along a, y along b and z normal to both. Symmetry gives the entries that aren't listed, and all change sign in the inverted crystal.", "Each largest value is over all polarisations of the light and directions of the field. The field's sense, which isn't given, is the one that makes r positive, and its parts' signs follow that.", "A field E changes the refractive index n by −n³rE/2.", "The electrons' and the ions' parts are given for the six largest entries only.", "r²SCAN can make the gap of an oxide of Zn far too narrow and the electrons' response too large, as in our tests it made ZnO's d₃₃ three times what Zu et al. (arXiv:2304.14532) measured.", "The remaining notes are on the crystal's structure and ground state.", "The gap in r²SCAN is typically 20 to 30% too narrow, by our tests."], "structure": {"cell": {"a": 9.727, "b": 12.738, "c": 4.891, "beta": 119.86}, "sites": [["Zn", "4b", 0, 0.1089, 0], ["Zn", "4b", 0.02, 0.363, 0.9976], ["Zn", "4b", 0.1911, 0.2493, 0.6926], ["B", "4b", 0.3603, 0.287, 0.3623], ["P", "2a", 0.1953, 0, 0.6937], ["P", "2a", 0.6498, 0, 0.6013], ["O", "2a", 0.0482, 0, 0.3604], ["O", "2a", 0.1471, 0, 0.95], ["O", "2a", 0.5678, 0, 0.2373], ["O", "2a", 0.8303, 0, 0.7387], ["O", "4b", 0.0996, 0.4003, 0.7034], ["O", "4b", 0.2087, 0.2825, 0.3156], ["O", "4b", 0.2918, 0.1005, 0.7286], ["O", "4b", 0.3864, 0.2798, 0.1091], ["O", "4b", 0.4886, 0.294, 0.6638]], "relaxed_in": "r²SCAN", "starting_structure": "a measured one from the Crystallography Open Database"}, "values": {"largest_r_pm_per_V": 1.29, "largest_n3r_pm_per_V": 6.93, "largest_n3r_over_the_permittivity_along_the_field_pm_per_V": 0.65, "of_the_largest_r": {"light_polarised": "at θ = 76° from z and φ = 47° from x", "field": "at θ = 65° from z and φ = −108° from x", "electrons_part_pm_per_V": -0.03, "ions_part_pm_per_V": 1.32, "clamped_permittivity_along_the_field": 11.0, "vibrations_that_give_most": [{"frequency_cm-1": 71, "part_pm_per_V": 1.06, "kinetic_energy": "74% on Zn and 24% on O"}]}, "of_the_largest_n3r_over_the_permittivity": {"light_polarised": "at θ = 69° from z and φ = 47° from x", "field": "at θ = 45° from z and φ = −109° from x", "refractive_index": 1.752, "r_pm_per_V": 1.22, "electrons_part_pm_per_V": 0.02, "ions_part_pm_per_V": 1.2, "clamped_permittivity_along_the_field": 10.1, "vibrations_that_give_most": [{"frequency_cm-1": 71, "part_pm_per_V": 0.79, "kinetic_energy": "74% on Zn and 24% on O"}, {"frequency_cm-1": 174, "part_pm_per_V": 0.34, "kinetic_energy": "55% on O and 39% on Zn"}]}, "r_pm_per_V": {"r62": 1.09, "r31": -0.59, "r53": -0.59, "r23": -0.57, "r11": 0.54, "r33": -0.38, "r21": 0.32, "r42": 0.25, "r13": -0.08, "r51": 0.04}, "electrons_parts_pm_per_V": {"r62": -0.08, "r31": -0.26, "r53": -0.26, "r23": -0.08, "r11": 0.32, "r33": 0.09}, "ions_parts_pm_per_V": {"r62": 1.17, "r31": -0.33, "r53": -0.33, "r23": -0.48, "r11": 0.22, "r33": -0.47}, "refractive_indices_for_light_polarised": {"along b": 1.741, "at θ = 12° from z and φ = 0° from x": 1.759, "at θ = 78° from z and φ = 180° from x": 1.764}}, "ground_state": {"method": "r²SCAN", "program": "dft", "energy_above_hull_meV_per_atom": 5, "magnetic_order": "none"}, "notes_on_the_results": {"notes": ["The electrons' response keeps r²SCAN's own gap, which is about 4.0 eV on its k-mesh, though a mesh can miss the band edges. The cell is clamped, as above its acoustic resonances, so the part that a piezoelectric strain adds is left out.", "The product n³r is largest for about the same light and field as r."]}, "run_times": {"this_property": ["r²SCAN DFPT Raman tensors and χ⁽²⁾ with their ground state (24 atoms, 16 k-points, 45-point k-mesh for the density and further k-points of its own for the field's response): 2.2 min on 16 vCPUs (AMD EPYC).", "r²SCAN DFPT Γ-point phonons, permittivity and Born charges with their ground state (24 atoms, 45 k-points, further k-points of its own for the field's response): 99 s on 16 vCPUs (AMD EPYC).", "Together these used 62 vCPU-minutes."]}}